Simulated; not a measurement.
{"layers_of": "AlF", "formula": "AlF", "series": "Only the coverage changes.", "face": "Ir(211)", "about": "Part of a network of reactions for the thermal atomic layer deposition of Ir on itself. The slab was cut from the crystal at rev-vdW-DF2's lattice (a = 3.859 Å), and is 8.5 Å thick, with its lowest 50% of atoms held. It has (111) terraces three atoms wide, between (100) steps. In rev-vdW-DF2's tests of this slab with Cl, CO and an adatom, a finer k-mesh than the energies' moved an energy of adsorption by up to 0.008 eV (0.4%), a wider cell (where the site was the same) by 0.009 eV (0.5%), and more held layers by 0.02 eV (1.2%), where the percentages are of those energies' mean size.", "method": "Plane-wave PAW DFT in our DFT code. rev-vdW-DF2 made the structures and vibrations, from starts that learned potentials proposed, and r²SCAN+rVV10, optB88-vdW and RPBE are single points on those structures. optB88-vdW is close kin to rev-vdW-DF2, so their agreement shows little. RPBE has no dispersion, so it binds large fragments too weakly, to the slab and to each other. A star marks what is adsorbed. Energies are electronic, with no zero-point energy unless they say so. PET-MAD ran with D3 dispersion. The slab is Ir72, with its lowest 36 atoms held, in a cell of 1.09 nm² by 25 Å, with a dipole correction. Its k-mesh is 2×2 shifted for structures and 3×3 shifted for energies, which are extrapolated from a Gaussian smearing of 0.2 eV. Each energy had a search for lower electronic states. rev-vdW-DF2's also tested for a magnet, and the other methods have spin only where it found one. Each layer is the lowest that was found with every copy whole and touching the slab, and with no atom of the slab over about 1.8 Å from its site. It has to repeat with the cell, so an order that doesn't fit is missed. Copies may not come within bonding distance, of about 1.25 single bonds, except by metal, Si or B atoms, or as bare P. Nothing here tests a layer against breaking up, or against a compound of the film.", "known_errors": ["Against 9 binding energies of H, O and small molecules on Ru, Rh and Ir, derived from measurements, the mean absolute error was 0.33 eV (29% of the mean size) in rev-vdW-DF2, 0.49 (43%) in r²SCAN+rVV10, 0.33 (29%) in optB88-vdW and 0.29 (25%) in RPBE. In rev-vdW-DF2, all of them were too strong. RPBE's error is mostly that of NH₃ and two alkanes, which it binds too weakly or not at all. In rev-vdW-DF2, 7 differences between them of over 0.2 eV (0.61 on average) were 25% off, and 100% had the right sign. So rev-vdW-DF2 missed our pass mark (0.2 eV and 25%, with differences under 50% off and 85% right in sign). Trends between faces are barely tested. No measured case had a halogen, a precursor or a large ligand, or was on Mo or a compound.", "Against the 7 densest layers seen in vacuum on Ru and Rh, the mean absolute error was 0.10 of a layer (17% of the mean size) in rev-vdW-DF2, 0.14 (23%) in r²SCAN+rVV10, 0.10 (17%) in optB88-vdW and 0.08 (14%) in RPBE. Ours end where one more molecule binds by under 30 kT, partly at assumed temperatures, and Cl's and Br's were 56% and 31% too dense in rev-vdW-DF2, though slow sticking may limit the measured ones. Against 2 measured falls of binding with coverage on Ru, the mean absolute error was 0.18 eV (41% of the mean size) in rev-vdW-DF2, 0.15 (34%) in r²SCAN+rVV10, 0.18 (40%) in optB88-vdW and 0.07 (16%) in RPBE. So rev-vdW-DF2 met our pass mark (20% in the layers, and 0.2 eV and 50% in the falls). No measured case was of a large ligand, or on Mo or a compound.", "For 42 random fragments and faces, a search twice as long from another seed differed by 0.010 eV a copy on average over 216 counts (4% of their mean change with coverage), and 0.24 at worst, where no atom of the slab had moved by over 0.8 Å. Where one had, it was 0.037 eV a copy on average over 69 counts (11% of their mean change with coverage), and 0.23 at worst.", "In 54 random cases with no spin in the narrower cells, VASP's r²SCAN+rVV10 gave the changes in a copy's mean energy with coverage within 0.011 eV of this program's on average (2.4% of their mean size), and 0.05 eV at worst."], "search": "At each count the learned potential PET-MAD began 64 to 112 relaxations, of ordered and random arrangements and of changes to the lowest. Another learned potential also ranked the lowest, with short anneals. DFT relaxed up to 4 of each count, and a lower one may exist.", "reaction": "AlF(g) → AlF*", "how_to_read": "A further copy's energy is the mean for those added since the row before. Structures have z from the clean slab's highest atom. Only the last listed copy vibrates, with everything else still, and it needn't be a typical one.", "clean_face_in_rev-vdW-DF2": {"sides_Å": [[10.57, 0.0], [-2.11, 10.35]], "repeats_of_its_smallest_cell": 6, "work_function_eV": 5.53, "highest_atoms_Å": "Ir 5.99 0.87 -2.24; Ir 5.99 9.50 -2.24; Ir 3.88 2.59 -2.25; Ir 8.11 7.77 -2.24; Ir -0.35 6.05 -2.25; Ir 1.77 4.32 -2.24; Ir 0.00 8.63 -1.35; Ir 2.11 6.90 -1.35; Ir 0.00 0.00 -1.35; Ir 4.23 5.18 -1.35; Ir 6.34 3.45 -1.35; Ir 8.45 1.72 -1.35; Ir 2.45 9.48 -0.72; Ir 4.57 7.75 -0.72; Ir 2.45 0.85 -0.72; Ir 6.68 6.03 -0.72; Ir 8.79 4.30 -0.72; Ir 0.34 2.57 -0.72; Ir 4.87 1.65 0.00; Ir 6.98 -0.08 0.00; Ir 2.76 3.38 0.00; Ir 6.98 8.55 0.00; Ir -1.47 6.83 0.00; Ir 0.64 5.10 0.00"}, "layers": [{"copies": 1, "per_nm²": 0.9, "each_further_copy_eV": {"rev-vdW-DF2": -4.07, "r²SCAN+rVV10": -4.81, "optB88-vdW": -3.96, "RPBE": -3.65, "range": "1.16 eV, 28% of their mean size (0.85 eV without RPBE)", "signs": "agree"}, "in_rev-vdW-DF2": {"copies_by_their_bonds": {"Al to 5 Ir": 1}, "bonds_to_the_slab_Å": {"Al–Ir": "2.59 to 2.96"}, "mean_bader_charge_e": 1.3, "work_function_eV": 5.94, "largest_move_of_a_slab_atom_Å": 0.03, "the_last_copy's_wavenumbers_cm-1": "89 95 189 194 227 811", "structure_Å": "Al 9.33 0.64 0.84; F 9.78 1.19 2.34"}}, {"copies": 4, "per_nm²": 3.7, "each_further_copy_eV": {"rev-vdW-DF2": -4.03, "r²SCAN+rVV10": -4.78, "optB88-vdW": -3.91, "RPBE": -3.49, "range": "1.29 eV, 32% of their mean size (0.87 eV without RPBE)", "signs": "agree"}, "mean_of_all_copies_eV": {"rev-vdW-DF2": -4.04, "r²SCAN+rVV10": -4.79, "optB88-vdW": -3.92, "RPBE": -3.53}, "in_rev-vdW-DF2": {"copies_by_their_bonds": {"Al to 5 Ir": 4}, "bonds_to_the_slab_Å": {"Al–Ir": "2.54 to 2.93"}, "to_the_nearest_other_copy_Å": "1.87 to 1.91", "contacts_of_bonding_length_between_copies": {"Al–Al": 3, "Al–F": 3}, "mean_bader_charge_e": 1.26, "work_function_eV": 5.73, "largest_move_of_a_slab_atom_Å": 0.08, "the_last_copy's_wavenumbers_cm-1": "81 138 142 182 313 769", "structure_Å": "Al -1.24 9.36 0.76; F 0.08 8.91 1.99; Al 0.89 7.63 0.88; F 2.26 7.14 2.00; Al 3.04 5.85 0.89; F 4.37 5.40 1.99; Al 5.34 4.06 1.02; F 6.43 3.80 2.26"}}, {"copies": 6, "per_nm²": 5.5, "each_further_copy_eV": {"rev-vdW-DF2": -4.55, "r²SCAN+rVV10": -5.4, "optB88-vdW": -4.4, "RPBE": -3.97, "range": "1.43 eV, 31% of their mean size (1.00 eV without RPBE)", "signs": "agree"}, "mean_of_all_copies_eV": {"rev-vdW-DF2": -4.21, "r²SCAN+rVV10": -4.99, "optB88-vdW": -4.08, "RPBE": -3.67}, "in_rev-vdW-DF2": {"copies_by_their_bonds": {"Al to 5 Ir": 6}, "bonds_to_the_slab_Å": {"Al–Ir": "2.63 to 2.88"}, "to_the_nearest_other_copy_Å": "1.85", "contacts_of_bonding_length_between_copies": {"Al–F": 6, "Al–Al": 6}, "mean_bader_charge_e": 1.32, "work_function_eV": 5.35, "largest_move_of_a_slab_atom_Å": 0.07, "the_last_copy's_wavenumbers_cm-1": "146 173 247 350 405 507", "structure_Å": "Al 7.27 2.43 0.88; F 6.52 3.67 2.02; Al 0.92 7.60 0.88; F 0.18 8.85 2.02; Al 5.15 4.15 0.88; F 4.41 5.40 2.02; Al -1.19 9.33 0.88; F -1.93 10.58 2.02; Al 3.04 5.88 0.88; F 2.30 7.13 2.02; Al 9.38 0.70 0.88; F 8.64 1.95 2.02"}}, {"copies": 7, "per_nm²": 6.4, "each_further_copy_eV": {"rev-vdW-DF2": -3.35, "r²SCAN+rVV10": -3.97, "optB88-vdW": -3.31, "RPBE": -2.91, "range": "1.06 eV, 31% of their mean size (0.66 eV without RPBE)", "signs": "agree"}, "mean_of_all_copies_eV": {"rev-vdW-DF2": -4.08, "r²SCAN+rVV10": -4.85, "optB88-vdW": -3.97, "RPBE": -3.57}, "in_rev-vdW-DF2": {"copies_by_their_bonds": {"Al to 5 Ir": 6, "Al to 3 Ir": 1}, "bonds_to_the_slab_Å": {"Al–Ir": "2.49 to 2.88"}, "to_the_nearest_other_copy_Å": "1.84 to 3.17", "contacts_of_bonding_length_between_copies": {"Al–Al": 6, "Al–F": 6}, "mean_bader_charge_e": 1.31, "work_function_eV": 5.7, "largest_move_of_a_slab_atom_Å": 0.17, "the_last_copy_is_bonded": "Al to 3 Ir", "the_last_copy's_wavenumbers_cm-1": "88 94 163 190 265 838", "structure_Å": "Al 9.43 0.76 0.86; F 8.68 1.99 2.01; Al -1.18 9.34 0.89; F -1.90 10.62 2.01; Al 3.09 5.94 0.87; F 2.25 7.10 2.05; Al 5.15 4.14 0.88; F 4.40 5.35 2.05; Al 7.28 2.44 0.89; F 6.52 3.67 2.03; Al 0.91 7.60 0.88; F 0.18 8.85 2.03; Al 5.18 8.51 1.71; F 4.93 8.20 3.32"}}, {"copies": 8, "per_nm²": 7.3, "each_further_copy_eV": {"rev-vdW-DF2": -3.31, "r²SCAN+rVV10": -3.94, "optB88-vdW": -3.27, "RPBE": -2.86, "range": "1.08 eV, 32% of their mean size (0.67 eV without RPBE)", "signs": "agree"}, "mean_of_all_copies_eV": {"rev-vdW-DF2": -3.99, "r²SCAN+rVV10": -4.73, "optB88-vdW": -3.88, "RPBE": -3.48}, "in_rev-vdW-DF2": {"copies_by_their_bonds": {"Al to 5 Ir": 6, "Al to 3 Ir": 2}, "bonds_to_the_slab_Å": {"Al–Ir": "2.49 to 2.88"}, "to_the_nearest_other_copy_Å": "1.84 to 3.14", "contacts_of_bonding_length_between_copies": {"Al–F": 6, "Al–Al": 6}, "mean_bader_charge_e": 1.31, "work_function_eV": 6.0, "largest_move_of_a_slab_atom_Å": 0.17, "the_last_copy_is_bonded": "Al to 3 Ir", "the_last_copy's_wavenumbers_cm-1": "87 95 160 190 265 842", "structure_Å": "Al 7.26 2.43 0.90; F 6.52 3.67 2.04; Al 0.92 7.60 0.90; F 0.18 8.84 2.04; Al 5.15 4.15 0.90; F 4.43 5.39 2.05; Al -1.19 9.33 0.90; F -1.92 10.57 2.05; Al 3.12 5.97 0.87; F 2.29 7.14 2.05; Al 9.46 0.80 0.87; F 8.63 1.96 2.05; Al 0.96 3.33 1.71; F 0.71 3.03 3.32; Al 5.19 8.51 1.71; F 4.94 8.21 3.32"}}, {"copies": 10, "per_nm²": 9.1, "each_further_copy_eV": {"rev-vdW-DF2": -3.44, "r²SCAN+rVV10": -4.05, "optB88-vdW": -3.44, "RPBE": -2.86, "range": "1.19 eV, 35% of their mean size (0.61 eV without RPBE)", "signs": "agree"}, "mean_of_all_copies_eV": {"rev-vdW-DF2": -3.88, "r²SCAN+rVV10": -4.6, "optB88-vdW": -3.8, "RPBE": -3.36}, "in_rev-vdW-DF2": {"copies_by_their_bonds": {"Al to 5 Ir": 5, "Al to 3 Ir": 4, "Al to 2 Ir": 1}, "bonds_to_the_slab_Å": {"Al–Ir": "2.44 to 2.96"}, "to_the_nearest_other_copy_Å": "1.81 to 1.93", "contacts_of_bonding_length_between_copies": {"Al–Al": 11, "Al–F": 9}, "mean_bader_charge_e": 1.26, "work_function_eV": 5.13, "largest_move_of_a_slab_atom_Å": 0.25, "the_last_copy_is_bonded": "Al to 3 Ir", "the_last_copy's_wavenumbers_cm-1": "173 216 266 342 388 484", "structure_Å": "Al 3.21 9.33 1.76; F 2.20 10.49 2.81; Al 9.37 5.00 1.85; F 8.43 5.51 3.14; Al 5.51 7.42 1.58; F 4.44 8.38 2.76; Al 9.33 0.80 0.80; F 8.52 1.89 2.10; Al 5.08 4.41 0.93; F 4.99 5.81 2.22; Al 1.12 3.27 1.77; F -0.14 3.80 2.92; Al 7.25 2.55 0.88; F 6.35 3.64 2.06; Al -1.13 9.36 0.77; F -0.29 9.95 2.27; Al 1.13 7.47 0.75; F 1.96 7.97 2.27; Al 3.04 1.00 1.77; F 2.02 2.07 2.88"}}, {"copies": 12, "per_nm²": 11.0, "each_further_copy_eV": {"rev-vdW-DF2": -3.76, "r²SCAN+rVV10": -4.66, "optB88-vdW": -3.59, "RPBE": -3.03, "range": "1.63 eV, 43% of their mean size (1.07 eV without RPBE)", "signs": "agree"}, "mean_of_all_copies_eV": {"rev-vdW-DF2": -3.86, "r²SCAN+rVV10": -4.61, "optB88-vdW": -3.76, "RPBE": -3.3}, "in_rev-vdW-DF2": {"copies_by_their_bonds": {"Al to 3 Ir": 6, "Al to 5 Ir": 6}, "bonds_to_the_slab_Å": {"Al–Ir": "2.51 to 2.66"}, "to_the_nearest_other_copy_Å": "1.83 to 2.00", "contacts_of_bonding_length_between_copies": {"Al–Al": 24, "Al–F": 18}, "mean_bader_charge_e": 1.32, "work_function_eV": 4.8, "largest_move_of_a_slab_atom_Å": 0.27, "the_last_copy_is_bonded": "Al to 3 Ir", "the_last_copy's_wavenumbers_cm-1": "178 212 274 385 433 529", "structure_Å": "Al 5.81 7.11 1.67; F 6.93 6.34 2.89; Al 3.70 8.84 1.67; F 4.82 8.06 2.89; Al 1.58 10.57 1.67; F 2.71 9.79 2.89; Al 1.58 1.94 1.67; F 2.71 1.16 2.89; Al -0.53 3.66 1.67; F 0.59 2.88 2.89; Al 5.16 4.16 0.80; F 6.63 3.80 2.10; Al 3.04 5.89 0.80; F 4.51 5.53 2.10; Al 0.93 7.61 0.80; F 2.40 7.25 2.10; Al -1.18 9.34 0.80; F 0.29 8.98 2.10; Al 9.39 0.71 0.80; F 10.85 0.35 2.10; Al 7.27 2.43 0.80; F 8.74 2.08 2.10; Al -2.65 5.39 1.67; F -1.52 4.61 2.89"}}, {"copies": 13, "per_nm²": 11.9, "each_further_copy_eV": {"rev-vdW-DF2": -2.15, "r²SCAN+rVV10": -2.81, "optB88-vdW": -2.2, "RPBE": -1.98, "range": "0.83 eV, 36% of their mean size (0.66 eV without RPBE)", "signs": "agree"}, "mean_of_all_copies_eV": {"rev-vdW-DF2": -3.73, "r²SCAN+rVV10": -4.47, "optB88-vdW": -3.64, "RPBE": -3.2}, "in_rev-vdW-DF2": {"copies_by_their_bonds": {"Al to 3 Ir": 6, "Al to 5 Ir": 6, "Al to 1 Ir": 1}, "bonds_to_the_slab_Å": {"Al–Ir": "2.48 to 2.79"}, "to_the_nearest_other_copy_Å": "1.81 to 1.99", "contacts_of_bonding_length_between_copies": {"Al–Al": 18, "Al–F": 12}, "mean_bader_charge_e": 1.3, "work_function_eV": 5.31, "largest_move_of_a_slab_atom_Å": 0.54, "the_last_copy_is_bonded": "Al to 1 Ir", "the_last_copy's_wavenumbers_cm-1": "112 148 270 355 358 844", "structure_Å": "Al 0.64 2.94 1.83; F 1.86 2.19 2.95; Al -1.48 4.66 1.83; F -0.50 3.70 3.05; Al 2.87 1.22 1.77; F 3.98 0.42 3.01; Al 5.17 8.54 1.79; F 5.95 7.43 3.01; Al 3.10 10.23 1.79; F 3.86 9.04 2.97; Al 5.16 4.18 0.73; F 5.73 5.03 2.21; Al 0.97 7.71 0.70; F 1.14 7.77 2.57; Al 6.96 6.51 1.77; F 8.11 5.71 2.95; Al 3.13 5.94 0.71; F 3.16 6.13 2.57; Al 9.42 0.72 0.71; F 10.06 1.37 2.24; Al -1.17 9.35 0.73; F -0.44 10.07 2.21; Al 7.28 2.47 0.71; F 7.78 3.23 2.24; Al 1.35 5.97 2.78; F 1.05 5.59 4.36"}}, {"copies": 14, "per_nm²": 12.8, "each_further_copy_eV": {"rev-vdW-DF2": -2.12, "r²SCAN+rVV10": -2.7, "optB88-vdW": -2.1, "RPBE": -1.72, "range": "0.98 eV, 45% of their mean size (0.60 eV without RPBE)", "signs": "agree"}, "mean_of_all_copies_eV": {"rev-vdW-DF2": -3.61, "r²SCAN+rVV10": -4.34, "optB88-vdW": -3.53, "RPBE": -3.09}, "in_rev-vdW-DF2": {"copies_by_their_bonds": {"Al to 5 Ir": 6, "Al to 3 Ir": 6, "Al to 1 Ir": 2}, "bonds_to_the_slab_Å": {"Al–Ir": "2.46 to 2.77"}, "to_the_nearest_other_copy_Å": "1.80 to 1.99", "contacts_of_bonding_length_between_copies": {"Al–Al": 22, "Al–F": 12}, "mean_bader_charge_e": 1.3, "work_function_eV": 5.44, "largest_move_of_a_slab_atom_Å": 0.52, "the_last_copy_is_bonded": "Al to 1 Ir", "the_last_copy's_wavenumbers_cm-1": "111 134 269 369 389 839", "structure_Å": "Al 3.05 5.89 0.72; F 3.68 6.67 2.20; Al 1.08 7.70 0.68; F 1.08 7.84 2.58; Al -1.13 9.50 0.68; F -0.99 9.53 2.58; Al 2.94 10.09 1.76; F 3.84 9.08 2.97; Al 9.85 7.76 2.74; F 9.42 7.23 4.25; Al 2.95 1.45 1.76; F 3.62 0.12 2.85; Al 9.28 4.91 1.76; F 10.18 3.90 2.97; Al 4.91 8.17 1.77; F 6.01 7.30 2.97; Al 7.18 6.63 1.76; F 7.85 5.30 2.85; Al 0.69 3.00 1.77; F 1.79 2.12 2.97; Al 5.21 4.32 0.68; F 5.35 4.35 2.58; Al 9.39 0.71 0.72; F 10.02 1.49 2.20; Al 7.42 2.52 0.68; F 7.42 2.66 2.58; Al 5.63 2.58 2.74; F 5.19 2.06 4.25"}}, {"copies": 18, "per_nm²": 16.4, "each_further_copy_eV": {"rev-vdW-DF2": -2.2, "r²SCAN+rVV10": -2.95, "optB88-vdW": -2.1, "RPBE": -1.54, "range": "1.41 eV, 64% of their mean size (0.85 eV without RPBE)", "signs": "agree"}, "mean_of_all_copies_eV": {"rev-vdW-DF2": -3.3, "r²SCAN+rVV10": -4.03, "optB88-vdW": -3.21, "RPBE": -2.75}, "in_rev-vdW-DF2": {"copies_by_their_bonds": {"Al to 2 Ir": 6, "Al to 3 Ir": 6, "Al to 5 Ir": 6}, "bonds_to_the_slab_Å": {"Al–Ir": "2.42 to 2.55"}, "to_the_nearest_other_copy_Å": "1.83 to 1.91", "contacts_of_bonding_length_between_copies": {"Al–Al": 48, "Al–F": 24}, "mean_bader_charge_e": 1.32, "work_function_eV": 4.53, "largest_move_of_a_slab_atom_Å": 0.42, "the_last_copy_is_bonded": "Al to 5 Ir", "the_last_copy's_wavenumbers_cm-1": "223 249 335 340 400 438", "structure_Å": "Al 6.23 9.78 2.52; F 7.22 8.84 3.75; Al 1.52 1.86 1.55; F 0.52 2.80 2.88; Al -1.10 9.44 0.58; F -1.07 9.48 2.53; Al 7.35 2.53 0.58; F 7.39 2.57 2.53; Al 6.23 1.15 2.52; F 7.22 0.22 3.75; Al 9.97 3.59 1.55; F 8.98 4.52 2.88; Al 8.34 8.06 2.52; F 9.33 7.12 3.75; Al 3.63 0.13 1.55; F 2.64 1.07 2.88; Al 5.74 7.04 1.55; F 4.75 7.97 2.88; Al 3.63 8.76 1.55; F 2.64 9.70 2.88; Al 2.00 4.61 2.52; F 2.99 3.67 3.75; Al 4.11 2.88 2.52; F 5.11 1.94 3.75; Al 7.86 5.31 1.55; F 6.86 6.25 2.88; Al 1.01 7.71 0.58; F 1.05 7.75 2.53; Al 5.24 4.26 0.58; F 5.27 4.30 2.53; Al -0.11 6.33 2.52; F 0.88 5.39 3.75; Al 3.13 5.98 0.58; F 3.16 6.03 2.53; Al 9.47 0.81 0.58; F 9.50 0.85 2.53"}}], "denser_layers": "With 19 copies PET-MAD's relaxations left no such layer: a copy broke up (31 starts); a copy rose out of contact with the slab (1 start). DFT didn't try that count. So the last row is where the search ended, and a real layer may saturate before or after it.", "unevenness": "In rev-vdW-DF2 these counts lie above patches of a thinner and a denser layer: 4 (0.68 eV a cell), 8 (0.36 eV a cell), 10 (0.49 eV a cell). Either the copies gather into islands, or the cell or the search missed a lower arrangement.", "whether_the_methods_agree_on_further_copies": {"margin_eV": 0.05, "on_each_member's_sign": {"agree": 10, "disagree": 0}, "on_each_pair's_order": {"agree": 38, "disagree": 2, "too_close_to_tell": 5}}, "run_times": ["a search for a fragment's layers with the learned potential PET-MAD (120 atoms): 4,468 s on 16 vCPUs (AMD EPYC).", "anneals by molecular dynamics, and relaxations with a learned potential, and not DFT, 10 runs (74 to 108 atoms): 25 to 91 s each on one shared H100.", "relaxations with a learned potential, and not DFT, 10 runs (74 to 108 atoms): 1 to 2 s each on one shared H100.", "rev-vdW-DF2 relaxation of a slab in our DFT code, 34 runs (72 to 108 atoms): 37 to 125 s each on 16 vCPUs (AMD EPYC).", "rev-vdW-DF2 single point on a slab in our DFT code, with a search for lower electronic states, 12 runs (72 to 108 atoms): 23 to 550 s each on 16 vCPUs (AMD EPYC).", "r²SCAN+rVV10 single point on a slab in our DFT code, with a search for lower electronic states, 11 runs (72 to 108 atoms): 120 to 276 s each on 16 vCPUs (AMD EPYC).", "optB88-vdW single point on a slab in our DFT code, with a search for lower electronic states, 11 runs (72 to 108 atoms): 47 to 103 s each on 16 vCPUs (AMD EPYC, Intel Xeon).", "RPBE single point on a slab in our DFT code, with a search for lower electronic states, 11 runs (72 to 108 atoms): 37 to 88 s each on 16 vCPUs (AMD EPYC, Intel Xeon).", "rev-vdW-DF2 force constants of an adsorbate by finite differences in our DFT code, 10 runs (74 to 108 atoms): 170 to 522 s each on 16 vCPUs (AMD EPYC, Intel Xeon)."]}